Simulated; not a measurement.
{"formula": "SrY2Si3O10", "space_group": "P2_1/m", "property": "relaxed structure and formation energy", "method": {"name": "r²SCAN", "program": "dft", "known_error": "On oxides and halides in our tests, it missed measured formation enthalpies by 0.07 eV per atom and volumes by 1% on average. Its competing phases and elements may have used any of our builds. Put on one zero, their energies agreed within 0.13 meV per atom in nine of ten, but about one magnetic run in fifty ended in another state."}, "notes": ["The hull is built from a list of measured and predicted phases of these elements, in the same method. Most of those were relaxed by a learned potential and then loosely by DFT, which in a few left the potential's cell as it was.", "In our tests the cohesive energies of 22 transition metals missed by 0.4 eV per atom on average, and a compound carries its elements' errors in proportion.", "A label such as Si1 counts that element's sites, in the structure's order.", "The gap in r²SCAN is typically 20 to 30% too narrow, by our tests."], "values": {"formation_energy_eV_per_atom": -3.428, "energy_above_hull_meV_per_atom": 9, "cohesive_energy_eV_per_atom": 6.71, "band_gap_eV": 5.4, "gap_is_direct": false, "least_direct_gap_eV": 5.51, "density_g_per_cm3": 4.01, "volume_Å3_per_atom": 13.2, "magnetic_order": "none", "dimensions_of_bonding": 3, "is_polar": false, "nearest_neighbours_Å": {"Si–O": 1.61, "Y–O": 2.21, "Sr–O": 2.51}, "neighbours": {"Sr": "8 O at 2.51 to 3.13 Å [4 more O at 3.62 to 3.72 Å]", "Y": "6 O at 2.21 to 2.37 Å [1 more O at 3.18 Å]", "Si1 and Si2": "4 O at 1.61 to 1.68 Å [SiO₄ tetrahedron, angles 105 to 116°]", "O1 and O2": "1 Si at 1.62 Å, 2 Y at 2.30 to 2.37 Å and 1 Sr at 2.70 to 2.87 Å", "O3": "1 Si at 1.63 Å and 2 Y at 2.26 and 2.27 Å", "O4 and O5": "1 Si at 1.61 Å, 1 Y at 2.21 Å and 1 Sr at 2.51 to 2.58 Å", "O6": "2 Si at 1.65 and 1.68 Å (134° apart) and 1 Sr at 3.13 Å"}, "shortest_distances_of_other_pairs_Å": {"Si–Si": 3.06, "Y–Si": 3.33, "Sr–Si": 3.36, "Y–Y": 3.53, "Sr–Y": 3.81}, "lowest_mixture_of_other_formulas": [{"formula": "Y2Si2O7", "space_group": "C2/m", "share_of_atoms": 0.688, "formation_energy_eV_per_atom": -3.505, "structure_is_from": "the Materials Project"}, {"formula": "SrSiO3", "space_group": "C2/c", "share_of_atoms": 0.312, "formation_energy_eV_per_atom": -3.271, "structure_is_from": "the Materials Project"}], "energy_above_that_mixture_meV_per_atom": 4}, "measured": ["Measured on SrY2Si3O10 (P-1): volume 12.83 Å³/atom (diffraction)."], "structure": {"cell": {"a": 5.432, "b": 11.851, "c": 6.819, "beta": 105.75}, "sites": [["Sr", "2e", 0.2293, 0.25, 0.5149], ["Y", "4f", 0.171, 0.5967, 0.184], ["Si", "2e", 0.4092, 0.25, 0.0275], ["Si", "4f", 0.3005, 0.5596, 0.7028], ["O", "2e", 0.1203, 0.25, 0.878], ["O", "2e", 0.6171, 0.25, 0.8968], ["O", "4f", 0.1156, 0.5465, 0.8548], ["O", "4f", 0.1476, 0.6243, 0.4987], ["O", "4f", 0.4213, 0.0605, 0.6696], ["O", "4f", 0.4465, 0.1396, 0.1791]], "relaxed_in": "r²SCAN", "before_relaxation": {"source": "a guess, made by putting other elements into a known structure and scaling its cell", "space_group": "P2_1/m", "cell": {"a": 5.348, "b": 12.065, "c": 6.788, "beta": 106.37}, "sites": [["Sr", "2e", 0.2392, 0.25, 0.4801], ["Y", "4f", 0.158, 0.5989, 0.1843], ["Si", "2e", 0.4176, 0.25, 0.0108], ["Si", "4f", 0.3038, 0.5621, 0.7134], ["O", "2e", 0.1234, 0.25, 0.8656], ["O", "2e", 0.6277, 0.25, 0.8842], ["O", "4f", 0.1002, 0.5519, 0.8511], ["O", "4f", 0.1652, 0.6235, 0.503], ["O", "4f", 0.4308, 0.0545, 0.6907], ["O", "4f", 0.4517, 0.1429, 0.1603]]}}, "notes_on_the_results": {"notes": ["DFT reaches this structure both by itself and after a learned potential has taken the relaxation's first steps. No distortion of lower symmetry was looked for, except any that an order of spins or orbitals brings, so the crystal may be unstable against one.", "Through its 8 O, Sr shares edges with 4 Y and 2 Si, and corners with 6 Si. Through its 6 O, Y shares edges with 2 Sr and 2 Y, and corners with 6 Si. Through its 4 O, Si1 shares edges with 2 Sr, and corners with 4 Y and 2 Si (Si–O–Si 134°). Through its 4 O, Si2 shares corners with 3 Sr, 4 Y and 1 Si (Si–O–Si 134°).", "The formation energy is relative to fcc Sr (ferromagnetic in r²SCAN, unlike the real metal; the moments lower that metal by about 8 meV per Sr atom), hcp Y (ferromagnetic in r²SCAN, unlike the real metal; the moments lower that metal by about 40 meV per Y atom), diamond Si and O₂ molecules.", "The crystal lies 9 meV per atom above another structure of this formula, a measured one (COD 9016530) in space group P-1. That structure has a formation energy of −3.437 eV per atom and 12.9 Å³ per atom, and is listed with 32 atoms in its primitive cell. On its own mesh of k-points, that structure's gap is 5.8 eV in r²SCAN.", "No moments survive from a start with parallel spins.", "The band gap is indirect, from the zone-boundary point k = (0, 0, 0.5) to Γ. The least direct gap lies at Γ. Here k is in the reciprocal axes of the conventional cell."]}, "run_times": {"relaxation_and_ground_state": ["The learned potential PET-MAD, first guess at the structure, which DFT may not use (32 atoms): 18 s on 4 vCPUs (AMD EPYC).", "r²SCAN single point, 3 runs (32 atoms): from 12 s (24 k-points, spin-polarised) to 14 s (100 k-points) on 16 vCPUs (AMD EPYC), summing to 40 s.", "r²SCAN relaxation, 2 runs (32 atoms, 6 steps): 14 s (20 k-points) and 17 s (24 k-points) on 16 vCPUs (Intel Xeon).", "r²SCAN single point with band energies, 3 runs (32 atoms, 24 k-points): from 12 s (bands at 27 k-points) to 20 s (bands at 81 k-points) on 16 vCPUs (AMD EPYC), summing to 46 s.", "Together these used 32 vCPU-minutes."]}}